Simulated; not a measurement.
{"step": "Al(CH3)3Br* + ScBr2* → Al(CH3)2Br* + Sc(CH3)Br2*", "face": "Al₃Sc(111)", "about": "Part of a network of reactions for the thermal atomic layer deposition of Al3Sc on itself. The slab was cut from the crystal at rev-vdW-DF2's lattice (a = 4.094 Å), and is 7.3 Å thick, with its lowest 50% of atoms held and Al and Sc outermost. In rev-vdW-DF2 it had the lowest surface energy of 9 endings of 5 low-index faces that aren't polar, each in its smallest cell, at chemical potentials midway between those of the film's equilibria with its two neighbouring solids. In rev-vdW-DF2's tests of this slab with Cl, CO and an adatom, a finer k-mesh than the energies' moved an energy of adsorption by up to 0.03 eV (2.3%), a wider cell (where the site was the same) by 0.04 eV (2.8%), and more held layers by 0.11 eV (7.6%), where the percentages are of those energies' mean size.", "method": "Plane-wave PAW DFT in our DFT code. rev-vdW-DF2 made the structures and vibrations, from starts that learned potentials proposed, and r²SCAN+rVV10, optB88-vdW and RPBE are single points on those structures. optB88-vdW is close kin to rev-vdW-DF2, so their agreement shows little, and RPBE has no dispersion, so it binds large fragments too weakly. A star marks what is adsorbed. Each fragment is alone in its cell on a clean face, where a film that grows is crowded and rough. Energies are electronic, with no zero-point energy unless they say so. The slab is Al48Sc16, with its lowest 32 atoms held, in a cell of 1.16 nm² by 27.5 Å, with a dipole correction. Its k-mesh is 2×2 shifted for structures and 3×3 shifted for energies, which are extrapolated from a Gaussian smearing of 0.2 eV. Each energy had a search for lower electronic states. rev-vdW-DF2's also tested for a magnet, and the other methods have spin only where it found one. Wavenumbers are with the slab held still, so by the reduced mass the stretch of a bond to one of its atoms is too low, by up to about half where that atom is much the lighter. Reactants and products are each at their lowest found, and apart, from runs that aren't among those timed here. Atoms count as bonded within 1.22 times the sum of their covalent radii plus 0.1 Å, and hollows of different stacking aren't told apart.", "search": "The learned potential PET-MAD began 36 scans and 80 guesses with the bonds half made, and refined the lowest, which it also tried at 24 other places. Another learned potential climbed from 32 copies of the lowest tops. DFT tried 2 of the lowest paths, and a lower one may exist. Moves between sites and conformers are taken to be faster than the step. One calculator jumped between all these structures, which is the likely cause of any warning on its trajectory's energy.", "known_errors": ["Against 15 barriers of small molecules on Ru, Rh, Ir and NiAl, derived from measurements (three are those of functionals that match molecular beams, one of them RPBE), the mean absolute error was 0.41 eV (46% of the mean size) in rev-vdW-DF2, 0.50 (55%) in r²SCAN+rVV10, 0.35 (39%) in optB88-vdW and 0.16 (18%) in RPBE. On average rev-vdW-DF2 put the 7 from the gas 0.56 eV (77%) too low, the 5 splittings on the surface 0.29 eV (31%) too low and the 3 recombinations 0.28 eV (22%) too high. In rev-vdW-DF2, 29 differences between them of over 0.2 eV (0.87 on average) were 58% off, and 86% had the right sign. So rev-vdW-DF2 missed our pass mark (0.2 eV and 25%, with differences under 50% off and 85% right in sign). RPBE met it. Trends between faces are barely tested. No measured case had a halogen, a precursor or a large ligand, or was on Mo or a silicide.", "In all 26 whole reactions that were checked against tabulated enthalpies (of metal halides, carbonyls and RuO₄), all four methods put the way from the gaseous precursor to the film too far uphill, by a mean 1.6 to 1.9 eV a molecule (47% to 57% of the mean size). Their spread doesn't show this error, and how it's shared among the steps is unknown.", "A random 162 steps were searched again on PET-MAD alone, about three times as hard and from another seed. In rev-vdW-DF2 its top was over 0.1 eV lower (about 14% of a typical barrier) in 24, and that much higher in 11. Only 10 of the lower ones were converged saddles that lead to the products, and those were at most 0.5 eV lower.", "As a test of the program alone, VASP made r²SCAN+rVV10 single points on the same structures for 1099 steps of smaller fragments without spin. Its barriers differed from our DFT code's by a mean 0.004 eV (0.6% of their mean size), and by at most 0.03."], "outcome": "The top is a saddle that was converged on DFT's forces, with a negative curvature along its mode. DFT relaxations from its two sides gave the structures before and after it. Those could stop at 0.05 eV/Å, so either may be a shelf and no true minimum. It's the highest point of a path of several stages, not all of which DFT followed.", "top_above_the_reactants_eV": {"rev-vdW-DF2": 0.22, "r²SCAN+rVV10": 0.22, "optB88-vdW": 0.17, "RPBE": 0.34, "range": "0.17 eV, 72% of their mean size (0.05 eV without RPBE)"}, "reaction_energy_eV": {"rev-vdW-DF2": -0.63, "r²SCAN+rVV10": -0.67, "optB88-vdW": -0.61, "RPBE": -0.46, "range": "0.21 eV, 35% of their mean size (0.06 eV without RPBE)", "signs": "agree"}, "rates": {"about": "By transition-state theory, at kT/h over the highest in free energy of the top and the two sides, with no tunnelling, diffusion or count of equivalent paths. Where two fragments meet, a constant is per site, and is to be multiplied by both coverages. The adsorbate's atoms vibrate harmonically on a rigid slab, with imaginary modes and those under 50 cm⁻¹ raised to that, which understates the entropy of what is loosely bound.", "°C": [200, 300, 400], "forward": {"rev-vdW-DF2_zero_point_change_to_the_top_eV": -0.03, "rev-vdW-DF2_prefactor_over_the_top_at_300_°C_per_s": "1.9e+12", "log10_rate_constant_per_s": {"rev-vdW-DF2": [10.2, 10.6, 10.9], "r²SCAN+rVV10": [10.2, 10.6, 10.8], "optB88-vdW": [10.7, 11.0, 11.2], "RPBE": [8.9, 9.5, 9.9], "range": [1.8, 1.5, 1.3], "range_without_RPBE": [0.5, 0.4, 0.4]}}, "backward": {"rev-vdW-DF2_zero_point_change_to_the_top_eV": -0.01, "rev-vdW-DF2_prefactor_over_the_top_at_300_°C_per_s": "1.5e+13", "log10_rate_constant_per_s": {"rev-vdW-DF2": [4.2, 5.8, 6.9], "r²SCAN+rVV10": [3.6, 5.3, 6.5], "optB88-vdW": [4.9, 6.3, 7.4], "RPBE": [4.7, 6.2, 7.3], "range": [1.3, 1.0, 0.9], "range_without_RPBE": [1.3, 1.0, 0.9]}}}, "in_rev-vdW-DF2": {"apart": {"Al(CH3)3Br*": "Br to 1 Al and 1 Sc; C to 1 Sc", "ScBr2*": "Sc to 3 Al and 2 Sc; Br to 1 Sc (×2)", "Al(CH3)2Br*": "Al to 2 Al and 1 Sc; Br to 1 Sc", "Sc(CH3)Br2*": "Sc to 3 Al and 1 Sc; Br to 1 Sc (×2); C to 1 Sc"}, "along_the_path": {"before": {"eV_against_the_top_on_the_structures_mesh": -0.55, "parting_Al1–C3_Å": 2.04, "forming_C3–Sc15_Å": 2.51, "bonded": "Br to 1 Al and 1 Sc; Sc to 3 Al and 1 Sc; Br to 1 Sc (×2)"}, "top": {"eV_against_the_top_on_the_structures_mesh": 0.0, "parting_Al1–C3_Å": 3.05, "forming_C3–Sc15_Å": 2.31, "bonded": "Br to 1 Sc (×3); Sc to 3 Al and 1 Sc"}, "after": {"eV_against_the_top_on_the_structures_mesh": -0.7, "parting_Al1–C3_Å": 4.13, "forming_C3–Sc15_Å": 2.27, "bonded": "Al to 1 Al and 1 Sc; Br to 1 Sc (×3); C to 1 Sc; Sc to 3 Al and 1 Sc"}}, "at_the_top": {"bonds_to_the_slab_Å": {"Br2–Sc(s)": [2.89], "Sc15–Al(s)": [2.82, 2.85, 2.89], "Sc15–Sc(s)": [3.69], "Br16–Sc(s)": [2.77], "Br17–Sc(s)": [2.79]}, "own_bonds_Å": {"Al1–Br2": 2.41, "Al1–C7": 1.94, "Al1–C11": 1.95, "C3–Sc15": 2.31, "Sc15–Br16": 2.65, "Sc15–Br17": 2.65}, "bader_charge_e": -0.6, "bader_charges_e": {"Al1": 2.19, "Br2": -0.8, "C3": -0.52, "C7": -0.75, "C11": -0.73, "Sc15": 1.5, "Br16": -0.69, "Br17": -0.7}, "work_function_eV": {"clean": 4.43, "with_it": 4.2}, "d_band_centre_of_the_bonded_atoms_when_clean_eV": 1.95, "largest_move_of_a_slab_atom_Å": 0.3, "wavenumbers_cm-1": "68i 23 32 39 45 50 57 63 76 78 85 97 101 107 128 132 142 154 161 168 229 235 254 268 355 513 555 559 583 628 674 711 712 1072 1178 1185 1321 1380 1385 1386 1396 1406 2790 2855 2923 2924 2932 2992 3006 3015 3019", "structure_Å": "Al1 0.00 0.00 3.89; Br2 2.13 -0.30 2.82; C3 -2.52 -1.14 2.62; H4 -1.46 -1.48 2.70; H5 -2.98 -1.09 3.63; H6 -2.50 -0.08 2.26; C7 -0.67 1.82 3.75; H8 -0.56 2.23 2.74; H9 -1.73 1.89 4.04; H10 -0.09 2.48 4.42; C11 -0.16 -1.34 5.30; H12 -1.12 -1.26 5.83; H13 0.65 -1.20 6.04; H14 -0.07 -2.36 4.91; Sc15 -3.15 -3.26 1.95; Br16 -1.02 -4.64 2.75; Br17 -5.38 -4.44 2.76; Sc(s) 2.54 -0.03 -0.03; Sc(s) -3.20 -0.12 0.00; Al(s) -3.22 -5.17 -0.22; Al(s) -4.79 -2.44 -0.23; Al(s) -1.62 -2.46 -0.28; Sc(s) -0.38 -5.01 0.08; Sc(s) -6.05 -4.99 0.10"}}, "run_times": ["a search for a fragment's poses with the learned potential PET-MAD (78 atoms): 705 s on 16 vCPUs (Intel Xeon).", "a search for a step's saddles with the learned potential PET-MAD (81 atoms): 3,849 s on 16 vCPUs (AMD EPYC).", "rev-vdW-DF2 search for a saddle and its ends in our DFT code, with the learned potential PET-MAD choosing the steps (81 atoms): 1,199 s on 16 vCPUs (Intel Xeon).", "rev-vdW-DF2 relaxation of a slab in our DFT code (64 atoms): 17 s on 16 vCPUs (AMD EPYC).", "rev-vdW-DF2 single point on a slab in our DFT code, with a search for lower electronic states, 3 runs (64 to 81 atoms): 16 to 933 s each on 16 vCPUs (AMD EPYC, Intel Xeon).", "r²SCAN+rVV10 single point on a slab in our DFT code, with a search for lower electronic states, 2 runs (64 to 81 atoms): 84 to 87 s each on 16 vCPUs (AMD EPYC).", "optB88-vdW single point on a slab in our DFT code, with a search for lower electronic states, 2 runs (64 to 81 atoms): 23 to 33 s each on 16 vCPUs (AMD EPYC).", "RPBE single point on a slab in our DFT code, with a search for lower electronic states, 2 runs (64 to 81 atoms): 19 to 23 s each on 16 vCPUs (AMD EPYC).", "searches for saddles and their ends with a learned potential, and not DFT (81 atoms): 16 s on one shared H100.", "rev-vdW-DF2 force constants of an adsorbate by finite differences in our DFT code, 3 runs (81 atoms): 318 to 539 s each on 16 vCPUs (AMD EPYC, Intel Xeon)."]}